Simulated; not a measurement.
{"formula": "C6H17BClN", "space_group": "P2_1", "property": "effective masses", "method": {"name": "r²SCAN+rVV10 without spin–orbit coupling or phonons, as the bare bands' conductivity masses, averaged over each edge's carriers at 300 K", "program": "The DFT code and BoltzTraP2 26.3.1"}, "notes": ["A carrier's mass is the harmonic mean over directions.", "The distance to the next band is the least at one k-point, among the states within 0.1 eV of the edge.", "Values are capped at 50 mₑ. A heavier mass is only rough, and the interpolation's noise can make it far too light.", "Coordinates of k are in the reciprocal axes of the conventional cell.", "The remaining notes are on the crystal's structure and ground state.", "In a crystal of molecules, the gap in r²SCAN+rVV10 was typically 35 to 45% narrower than by G₀W₀ in our tests."], "caution": "Some of these results are doubtful; see the notes after them.", "structure": {"cell": {"a": 6.027, "b": 10.487, "c": 6.926, "beta": 112.43}, "sites": [["C", "2a", 0.0117, 0, 0.3669], ["C", "2a", 0.0367, 0.9078, 0.5421], ["C", "2a", 0.0489, 0.1254, 0.836], ["C", "2a", 0.2065, 0.8521, 0.9074], ["C", "2a", 0.2643, 0.072, 0.8012], ["C", "2a", 0.4013, 0.8597, 0.1236], ["H", "2a", 0.0527, 0.5931, 0.6073], ["H", "2a", 0.0271, 0.0835, 0.9716], ["H", "2a", 0.0627, 0.8106, 0.4985], ["H", "2a", 0.0328, 0.8803, 0.909], ["H", "2a", 0.1187, 0.6141, 0.2994], ["H", "2a", 0.0797, 0.2273, 0.8683], ["H", "2a", 0.1218, 0.4623, 0.7777], ["H", "2a", 0.1251, 0.4086, 0.4226], ["H", "2a", 0.1794, 0.0126, 0.3445], ["H", "2a", 0.1881, 0.7545, 0.8488], ["H", "2a", 0.2955, 0.1222, 0.676], ["H", "2a", 0.3477, 0.8028, 0.2305], ["H", "2a", 0.3414, 0.4254, 0.114], ["H", "2a", 0.4323, 0.9568, 0.1847], ["H", "2a", 0.4261, 0.0832, 0.9417], ["H", "2a", 0.4298, 0.3216, 0.874], ["H", "2a", 0.4908, 0.4612, 0.421], ["B", "2a", 0.4987, 0.9006, 0.7225], ["N", "2a", 0.2481, 0.9328, 0.7441], ["Cl", "2a", 0.4864, 0.2249, 0.3341]], "relaxed_in": "r²SCAN+rVV10", "starting_structure": "a measured one from the Crystallography Open Database"}, "values": {"electron_mass_mₑ": 1.1, "electron_masses_by_direction_mₑ": {"at 8° from c": 0.78, "along b": 1.3, "at 8° from the normal to the bc plane": 1.7}, "electron_density_of_states_mass_mₑ": 1.2, "effective_density_of_conduction_states_at_300_K_per_cm3": 3.3e+19, "conduction_bottom_at": "Γ", "distance_to_the_next_conduction_band_eV": 0.37, "hole_mass_mₑ": 12, "hole_masses_by_direction_mₑ": {"along b": 4.4, "at 10° from a": "over 50", "at 10° from the normal to the ab plane": "over 50"}, "hole_density_of_states_mass_mₑ": 14, "effective_density_of_valence_states_at_300_K_per_cm3": 1.3e+21, "valence_top_at": "near k = (0.06, 0, −0.33)", "distance_to_the_next_valence_band_eV": 0.0}, "ground_state": {"method": "r²SCAN+rVV10", "program": "dft", "energy_above_hull_meV_per_atom": 116, "magnetic_order": "none"}, "notes_on_the_results": {"notes": ["Holes, whose edge lies at a point near k = (0.06, 0, −0.33): 4.44 mₑ along b, 73 at 10° from a and 100 at 10° from the normal to the ab plane, with a harmonic mean of 12.1. Their density-of-states mass, with all bands and valleys, is 14.1 mₑ. At the edge's own wavevector, the next band lies 0.21 eV lower. Among the states within 0.1 eV of the edge, that vertical distance falls to zero.", "A check of the slopes at some points suggests that the interpolation makes the holes about 7% too light.", "The remaining notes are on the crystal's structure and ground state.", "Its volume ends 7% smaller than in the measured structure from which it began. The calculation leaves out thermal and zero-point expansion."], "on_the_method": {"known_error": "We have no test on crystals of molecules or on bands as narrow as its holes', whose masses depend strongly on the functional, and whose real carriers often hop as small polarons."}}, "run_times": {"this_property": ["r²SCAN+rVV10 single point with band energies, 7 runs (52 atoms, 32 k-points): from 10 s (bands at 1 k-point) to 1.7 min (bands at 320 k-points) on 16 vCPUs, summing to 5.0 min.", "BoltzTraP2, band interpolation and Boltzmann transport (52 atoms, 4 bands, 583 irreducible k-points): 14 s on 4 vCPUs (AMD EPYC).", "Together these used 81 vCPU-minutes."]}}